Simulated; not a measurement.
{"formula": "RhTe6Br3", "space_group": "R-3c", "property": "refractive index and optical absorption", "method": {"name": "r²SCAN with spin–orbit coupling, by independent particles, with the shift that would give HSE06's gap without the coupling, and without excitons, local fields or phonons", "program": "dft", "known_error": "In our tests it missed 15 measured gaps of compounds of Tl, Pb or Bi by 0.4 eV on average, mostly too low, and eight refractive indices were 4% too high."}, "notes": ["Each transition is smeared by 0.1 eV, which limits how well an onset is placed.", "Local fields would lower the index and the absorption most for light polarised perpendicular to its chains.", "The onsets share the error of HSE06's gap. In our tests on 13 compounds of Ru, Rh or Os without moments, to which it gave under 2.3 eV, HSE06's gap was always wider than the measured one, by 0.35 eV on average.", "The remaining notes are on the crystal's structure and ground state.", "In our tests on compounds of Rh, Ir, Pd, Pt or Au with oxygen or a halogen, the gap in r²SCAN+rVV10 was typically 30 to 50% narrower than HSE06's, which may itself be too wide.", "With spin–orbit coupling a gap in r²SCAN+rVV10 is usually too narrow, so it needn't be nearer the real one than the gap without."], "caution": "The crystal's structure or ground state is in some doubt; see the notes after the results.", "values": {"refractive_index_at_long_wavelengths": 3.41, "electronic_permittivity": 11.6, "refractive_index_at_589_nm": 4.56, "refractive_index_at_589_nm_by_polarisation": {"across c": 4.36, "along c": 4.93}, "birefringence_at_long_wavelengths": 0.288, "birefringence_at_589_nm": 0.565, "abbe_number": null, "onset_of_direct_absorption_at_1_per_μm_eV": 1.7, "onset_above_band_gap_eV": 0.29, "onset_of_direct_absorption_at_10_per_μm_eV": 1.97, "direct_absorption_at_589_nm_per_μm": 17, "efficiency_of_an_ideal_solar_cell_0.5_μm_thick_by_direct_absorption_percent": 24.1}, "structure": {"cell": {"a": 14.77, "c": 9.807}, "sites": [["Rh", "6a", 0, 0, 0.25], ["Te", "36f", 0.0742, 0.1718, 0.0942], ["Br", "18e", 0.7304, 0, 0.25]], "relaxed_in": "r²SCAN+rVV10", "starting_structure": "a calculated one from the Materials Project"}, "ground_state": {"method": "r²SCAN+rVV10", "program": "dft", "energy_above_hull_meV_per_atom": 0, "magnetic_order": "none"}, "notes_on_the_results": {"notes": ["Every transition is moved up by 0.37 eV, which without the coupling would make the least direct gap 1.90 eV, as in HSE06. The coupling narrows r²SCAN's least direct gap by 0.38 eV, to 1.15 eV, which the shift makes 1.52 eV. It narrows r²SCAN's band gap by 0.27 eV, and the same change turns the 1.68 eV in HSE06 into 1.41 eV.", "The polarisations' onsets lie close together: their spread, from where one reaches 1 per μm to where all do, is 0.02 eV.", "Up to 9 eV, the mean ε₂, smoothed by 0.1 eV, has a peak of 21 at 3.5 eV.", "Light of 589 nm lies above the direct gap, so the index there is the real part of a complex one, which we haven't tested and which can change fast with the wavelength. The mean index doesn't rise from 656 nm to 486, where it is 4.47 and 4.43, so it has no Abbe number.", "Sunlight (AM1.5G) offers 32.5 mA/cm² above the band gap of 1.41 eV, of which a film 500 nm thick on a mirror, with no reflection at its front, absorbs 23.7 by direct transitions. With only the radiative loss of a perfect absorber with that gap, a film's efficiency would be 24.1%.", "Without the coupling, by the same functional and shift, absorption would reach 1 per μm at 1.90 eV, which is 0.22 eV above its band gap of 1.68 eV; at 589 nm the absorption would be 8.7 per μm and the index 4.70; a film's efficiency would be 21.2%.", "The remaining notes are on the crystal's structure and ground state.", "The ground state's band edges weren't searched for again with spin–orbit coupling, so its gap with that may be too wide."]}, "run_times": {"this_property": ["r²SCAN single point, 2 runs (20 atoms): 14 s (3×3×3 k-mesh) and 25 s (4×4×4 k-mesh) on 4 vCPUs (AMD EPYC).", "r²SCAN single point with band energies, 2 runs (20 atoms, 3×3×3 k-mesh): 15 s (bands at 21 k-points) and 16 s (bands at 37 k-points) on 16 vCPUs (AMD EPYC).", "HSE06 single point with band energies (20 atoms, 3×3×3 k-mesh, bands at 3 k-points): 85 s on 16 vCPUs (AMD EPYC).", "r²SCAN+SOC single point with band energies (20 atoms, 3×3×3 k-mesh, with a search for the band edges over many further k-points): 20 s on 16 vCPUs (AMD EPYC).", "r²SCAN+SOC single point with independent-particle optics (20 atoms, 3×3×3 k-mesh, 9×9×9 k-mesh for the optics, 504 bands): 9.4 min on 16 vCPUs (AMD EPYC).", "r²SCAN single point with independent-particle optics (20 atoms, 3×3×3 k-mesh, 9×9×9 k-mesh for the optics, 252 bands): 78 s on 16 vCPUs (AMD EPYC).", "r²SCAN single point with independent-particle optics (20 atoms, 3×3×3 k-mesh, 252 bands, k·p interpolation between the k-points): 1.8 min on 4 vCPUs (AMD EPYC).", "Together these used 3.6 vCPU-hours."]}}